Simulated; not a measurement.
{"formula": "HfTaTe4", "space_group": "P2/m", "property": "electric field gradients and quadrupole couplings", "method": {"name": "r²SCAN+rVV10", "program": "dft", "known_error": "In our tests on 74 crystals, 83 quadrupole couplings of various elements lay typically 10% from the measured ones, and within 25% four times in five, though small ones can be far off."}, "notes": ["The gradients are for atoms at rest. Vzz is the tensor's principal value of largest size. A coupling is the size of eQVzz/h, for the isotope's tabulated quadrupole moment Q (Stone, IAEA, INDC(NDS)-0833, 2021). A site's number counts its element's sites in the structure's order.", "Spin–orbit coupling is left out, which can move the gradients at and beside Hf, Ta and Te. In our tests it moved some heavy elements' by next to nothing, and Bi's in Bi₂Se₃ by over half."], "caution": "Some of these results are doubtful; see the notes after them.", "values": {"sites": {"Hf": {"Vzz_1e21_V_per_m2": -14.8, "asymmetry": 0.21, "Vzz_axis": "at 50° to its shortest bond (to Te)", "isotope": "177Hf", "quadrupole_coupling_size_MHz": 1207, "highest_NQR_line_MHz": 258}, "Ta": {"Vzz_1e21_V_per_m2": -16.9, "asymmetry": 0.29, "isotope": "181Ta", "quadrupole_coupling_size_MHz": 1293, "highest_NQR_line_MHz": 275}, "Te1": {"Vzz_1e21_V_per_m2": -8.78, "asymmetry": 0.63}, "Te2": {"Vzz_1e21_V_per_m2": -6.23, "asymmetry": 0.96}}}, "structure": {"cell": {"a": 6.619, "b": 3.815, "c": 7.339, "beta": 107.4}, "sites": [["Hf", "1a", 0, 0, 0], ["Ta", "1e", 0.5, 0.5, 0], ["Te", "2m", 0.2547, 0, 0.7474], ["Te", "2n", 0.2578, 0.5, 0.2563]], "relaxed_in": "r²SCAN+rVV10", "starting_structure": "a calculated one from the Alexandria database"}, "ground_state": {"method": "r²SCAN+rVV10", "program": "dft", "energy_above_hull_meV_per_atom": 54, "magnetic_order": "none"}, "notes_on_the_results": {"notes": ["At Ta, Te1 and Te2, a coarser mesh of k-points may change the gradient by up to a quarter, or by 0.04 × 10²¹ V/m² where it is small.", "Where the asymmetry is near 1, Vzz's sign and axis say little."]}, "run_times": {"this_property": ["r²SCAN+rVV10 single point with electric field gradients, 2 runs (6 atoms): 20 s (1,080 k-points) and 35 s (2,288 k-points) on 16 vCPUs (AMD EPYC)."]}}